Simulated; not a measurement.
{"formula": "SrIrAs", "space_group": "P2_13", "property": "orbital make-up of the electronic states", "method": {"name": "r²SCAN, with Löwdin's projections of the states", "program": "our DFT code", "known_error": "In our tests on 61 crystals, our DFT code and VASP agreed within 0.05 eV on a centre and 1 point on a share nine times in ten, but another choice of orbitals often changes a share by 10 to 60% of itself, and typically moves a centre by 0.1 eV, or by 0.3 for an early metal's d and 0.7 for a metal's p."}, "notes": ["Our DFT code projects the states on free atoms' orbitals, made orthogonal by Löwdin's method, and our own script averages over energy, so counts and shares are approximate.", "A shell's centre is the mean energy of the middle 80% of its filled states, over all its element's atoms, and its marks are the means around their 10% and 90% points. Its count includes its share of the bonds, so a formally empty shell has one too.", "Energies are from the Fermi level, and states are counted down to −12 eV, or −17 for As 4s and As 4p. A shell may have gaps between its marks, so its centre is a mean and needn't be a level. Weight in a distant band can pull a mark far out, and the centre too.", "Densities of states are of both spins, and are converged to about 5%, except beside narrow peaks and in dips. Those at the Fermi level are averaged over about 0.1 eV, so beside a steep edge they take in its tail.", "The rest of the states lies in shells that aren't named, such as most elements' outer s, or in no orbital, as between the atoms. Most metals' empty p shells aren't projected on, so their neighbours' counts and shares take in part of that weight.", "The empty d shell of Sr is projected on for the shares, and not for the counts.", "The d shell of Sr is wide enough to take in part of the neighbours' states, so its weight at the Fermi level can be too high.", "These states are calculated without spin–orbit coupling, which would split Ir 5d."], "values": {"filled_shells": {"Ir 5d": {"electrons_per_atom": 8.3, "centre_eV": -2.51, "lower_mark_eV": -4.9, "upper_mark_eV": -1.1}, "As 4s": {"electrons_per_atom": 1.7, "centre_eV": -11.84, "lower_mark_eV": -12.3, "upper_mark_eV": -7.5}, "As 4p": {"electrons_per_atom": 3.9, "centre_eV": -4.04, "lower_mark_eV": -5.7, "upper_mark_eV": -0.9}}, "states_at_the_fermi_level_per_eV_per_atom": 0.21, "mean_states_per_eV_per_atom_in_ranges_from_the_fermi_level": {"−1.5 to 0 eV": 0.59, "−0.3 to 0 eV": 0.27, "0 to 0.3 eV": 0.18, "0 to 1.5 eV": 0.33}, "shares_at_the_fermi_level_percent": {"Ir 5d": 40, "As 4p": 28, "Sr 4d": 22, "As 4s": 2, "the rest": 9}, "states_at_the_fermi_level_per_eV_per_atom_of_its_element": {"Sr 4d": 0.14, "Ir 5d": 0.25, "As 4s": 0.01, "As 4p": 0.17}}, "structure": {"cell": {"a": 6.541}, "sites": [["Sr", "4a", 0.1254, 0.1254, 0.1254], ["Ir", "4a", 0.8365, 0.8365, 0.8365], ["As", "4a", 0.4146, 0.4146, 0.4146]], "relaxed_in": "r²SCAN", "starting_structure": "a calculated one, made by putting other elements into a structure from the Materials Project or the Crystallography Open Database and relaxing it with the learned potential PET-OMat"}, "ground_state": {"method": "r²SCAN", "program": "our DFT code", "energy_above_hull_meV_per_atom": 0, "magnetic_order": "none"}, "notes_on_the_results": {"notes": ["Within 1.5 eV of the Fermi level the density of states, per eV and atom and averaged over about 0.1 eV, is highest (1.32) at the lower end of that range. Within 1.5 eV of the Fermi level it is lowest (0.16) at +0.30 eV."]}, "run_times": {"this_property": ["Our DFT code, r²SCAN single point with density of states, 2 runs (12 atoms, 6×6×6 k-mesh, 10×10×10 k-mesh for the density of states): 29 to 30 s each on 16 vCPUs (AMD EPYC).", "Of these, the runs added for the analysis of the shells (methods run: r²SCAN) used 7.7 vCPU-minutes.", "Of these, the runs added for the analysis of the Fermi level (methods run: r²SCAN) used 8.0 vCPU-minutes.", "A calculation may also rest on runs that weren't added for it."]}}